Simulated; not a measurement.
{"formula": "ZrTa2Pd9", "space_group": "I4/mmm", "property": "optical response and colour of a metal", "method": {"name": "r²SCAN", "program": "dft", "known_error": "In our tests on 21 metals, its reflectance near 633 nm missed the measured one by 4 percentage points in the median, but by 19 to 28 in copper, TiN and AuAl₂, and in an earlier test by 38 in VN."}, "notes": ["The spectrum is that of independent particles, without local fields or spin–orbit coupling. The free electrons' damping isn't calculated, but taken as 0.1 eV. The transitions between bands are smeared by 0.1 eV, and their lifetimes, which would smooth peaks and dips, are left out.", "A reflectance is a flat surface's at normal incidence, and the colour is that of its mirror reflection in daylight. They and ε are means over polarisations. The film is free-standing and has that mean ε, and the sunlight is AM1.5G. The sphere is far smaller than the wavelength, and a value for a range is a mean over photon energy.", "The lowest plasmon is taken as the first energy at which ε₁ rises through zero with an ε₂ under 2, or under 5 if that zero is sharp. The strongest peak of energy loss can lie far higher. Over 8 eV ε₁ often grazes zero, so the plasmon can be many eV wide, and another zero could have counted. Its energy hasn't been tested against measurement."], "values": {"unscreened_plasma_energy_of_free_electrons_eV": 4.24, "least_unscreened_plasma_energy_over_polarisations_eV": 3.14, "polarisation_of_plasmon_and_onset": "across c", "lowest_plasmon_eV": 9.85, "interband_onset_eV": null, "reflectance_percent": {"450 nm": 55, "550 nm": 52, "633 nm": 51, "650 nm": 51}, "permittivity_at_633_nm": {"ε1": 17, "ε2": 23}, "interband_ε2": {"0.5 eV": 9.8, "0.75 eV": 7.1, "1 eV": 12, "1.25 eV": 19, "1.5 eV": 20, "2 eV": 24, "3 eV": 30, "5 eV": 10}, "colour_CIELAB": {"L*": 77, "a*": 1, "b*": -3, "C*": 3}, "sunlight_absorbed_by_an_opaque_piece_percent": 48, "daylight_through_a_10_nm_film_percent": 17, "width_of_hyperbolic_range_eV": 0.0, "absorption_of_a_small_sphere_in_water_um2_per_um3": {"400 to 700 nm": 7.0, "700 to 1350 nm": 3.5}, "mean_interband_ε2_from_800_to_2500_nm": 13}, "structure": {"cell": {"a": 3.923, "c": 24.155}, "sites": [["Zr", "2a", 0, 0, 0], ["Ta", "4e", 0, 0, 0.333], ["Pd", "2b", 0, 0, 0.5], ["Pd", "4d", 0, 0.5, 0.25], ["Pd", "4e", 0, 0, 0.1685], ["Pd", "8g", 0, 0.5, 0.0869]], "relaxed_in": "r²SCAN", "starting_structure": "a calculated one, made by putting other elements into a structure from the Materials Project or the Crystallography Open Database and relaxing it with the learned potential PET-OMat"}, "ground_state": {"method": "r²SCAN", "program": "dft", "energy_above_hull_meV_per_atom": 14, "magnetic_order": "none"}, "notes_on_the_results": {"notes": ["The free electrons' plasma energy is 4.24 eV (4.7 across c and 3.1 along c). The plasmon is given for light polarised across c, where the crystal conducts best. That polarisation's ε₁ first rises through zero at 0.82 eV, but with an ε₂ of 11 that is too damped to count as a plasmon. The lowest zero that is sharp, or has little loss, is the plasmon at 9.85 eV.", "Up to 8 eV, the mean ε₂ of the transitions between bands has a local peak of 32 at 3.2 eV. For light polarised across c, the ε₂ of the transitions between bands is already over 1 at 0.3 eV, the lowest energy that is looked at, so no onset is given. A clear window, in which it stays under 1 just above the plasmon, is looked for only where the plasmon lies under 5 eV.", "At 633 nm, depending on the polarisation, it reflects 53% across c and 48% along c, a contrast of 5 points.", "Between 0.5 and 5 eV, a small sphere of it in water absorbs with its most prominent peak at 0.78 eV, where its cross-section for each volume is 6.8 μm² per μm³ and ε is −3.4 + 11i for the polarisation that absorbs most. By 5 eV that cross-section has risen further, to 49. The sphere's plasmon needs ε₁ near −3.5 and a small ε₂.", "From 3.20 eV to 3.47 eV, ε₁ is negative for one polarisation and positive for another, and that is the widest of several such stretches. But to count as hyperbolic it has to be larger in size than ε₂ in both, and no such range is 0.05 eV wide. Within that stretch it comes nearest at 3.32 eV, where ε is −5.4 + 31i across c and 5.6 + 35i along c."]}, "run_times": {"this_property": ["r²SCAN single point with independent-particle optics (12 atoms, 324 k-points, 162-point k-mesh for the optics, 219 bands, k·p interpolation between the k-points): 3.1 min on 4 vCPUs (AMD EPYC)."]}}